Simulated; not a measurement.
{"formula": "NaLi3Ti2O6", "space_group": "C2/m", "property": "effective masses", "method": {"name": "r²SCAN without spin–orbit coupling or phonons, as the bare bands' conductivity masses, averaged over each edge's carriers at 300 K", "program": "The DFT code and BoltzTraP2 26.3.1", "known_error": "In our tests against HSE06 with spin–orbit coupling, r²SCAN's mean masses were 8% off for the electrons of 12 semiconductors and 13% off for the holes of nine, which were mostly too light."}, "notes": ["A carrier's mass is the harmonic mean over directions.", "The distance to the next band is the least at one k-point, among the states within 0.1 eV of the edge.", "Coordinates of k are in the reciprocal axes of the conventional cell.", "The remaining notes are on the crystal's structure and ground state.", "In a wide-gap oxide of Ti, V, Nb, Ta, Mo or W, the gap in r²SCAN is typically 0 to 15% below the measured edge of absorption, by our tests."], "values": {"electron_mass_mₑ": 2.9, "electron_masses_by_direction_mₑ": {"at 4° from a": 1.9, "along b": 3.2, "at 4° from the normal to the ab plane": 5.0}, "electron_density_of_states_mass_mₑ": 4.7, "effective_density_of_conduction_states_at_300_K_per_cm3": 2.5e+20, "conduction_bottom_at": "zone-boundary point k = (0.5, 0.5, −0.5)", "distance_to_the_next_conduction_band_eV": 0.04, "hole_mass_mₑ": 1.8, "hole_masses_by_direction_mₑ": {"along a": 1.0, "along b": 2.2, "normal to the ab plane": 4.8}, "hole_density_of_states_mass_mₑ": 3.0, "effective_density_of_valence_states_at_300_K_per_cm3": 1.3e+20, "valence_top_at": "Γ", "distance_to_the_next_valence_band_eV": 0.0}, "structure": {"cell": {"a": 5.096, "b": 8.9, "c": 5.327, "beta": 110.77}, "sites": [["Na", "2a", 0, 0, 0], ["Li", "2d", 0, 0.5, 0.5], ["Li", "4g", 0, 0.3367, 0], ["Ti", "4h", 0, 0.1677, 0.5], ["O", "4i", 0.2307, 0, 0.7133], ["O", "8j", 0.2405, 0.1845, 0.28]], "relaxed_in": "r²SCAN", "starting_structure": "a calculated one from the Open Quantum Materials Database"}, "ground_state": {"method": "r²SCAN", "program": "dft", "energy_above_hull_meV_per_atom": 19, "magnetic_order": "none"}, "run_times": {"this_property": ["r²SCAN single point with band energies, 5 runs (12 atoms, 100 k-points): from 6 s (bands at 150 k-points) to 13 s (bands at 320 k-points) on 16 vCPUs (Intel Xeon), summing to 44 s.", "BoltzTraP2, band interpolation and Boltzmann transport (12 atoms, 6 bands, 674 irreducible k-points): 13 s on 4 vCPUs (AMD EPYC).", "Together these used 13 vCPU-minutes."]}}